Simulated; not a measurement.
{"formula": "La3YSb3", "space_group": "C2", "property": "plasma frequency and Fermi velocity", "method": {"name": "r²SCAN+rVV10", "program": "The DFT code and BoltzTraP2 26.3.1", "known_error": "In our tests on 28 metals, its plasma frequencies missed the measured ones by 13% in the median and were mostly too high, most of all in the magnets Fe and FeSn, at 1.7 and 2.6 times the measured."}, "notes": ["BoltzTraP2 interpolated the bands from 366 irreducible k-points. The sums over the Fermi surface are at 300 K, without spin–orbit coupling. The plasma frequency is Drude's, unscreened. All electrons are taken to have one mean free path λ, which isn't calculated. Correlations that make electrons heavier are left out."], "structure": {"cell": {"a": 13.443, "b": 9.546, "c": 9.537, "beta": 134.7}, "sites": [["La", "4c", 0.0658, 0, 0.3891], ["La", "4c", 0.1777, 0.2421, 0.1031], ["La", "4c", 0.1754, 0.3885, 0.7465], ["Y", "4c", 0.0708, 0.638, 0.253], ["Sb", "2a", 0, 0.9312, 0], ["Sb", "2b", 0, 0.6937, 0.5], ["Sb", "4c", 0.132, 0.3231, 0.3787], ["Sb", "4c", 0.2371, 0.5692, 0.1187]], "relaxed_in": "r²SCAN+rVV10", "starting_structure": "a calculated one from the Materials Project"}, "values": {"plasma_frequency_eV": 1.89, "rms_fermi_velocity_1e5_m_per_s": 1.96, "resistivity_times_mean_free_path_1e-16_ohm_m2": 28.6, "lowest_plasma_frequency_eV": 1.83, "highest_plasma_frequency_eV": 1.96, "resistivity_times_mean_free_path_along_best_axis_1e-16_ohm_m2": 27.4, "resistivity_times_mean_free_path_along_worst_axis_1e-16_ohm_m2": 30.7}, "ground_state": {"method": "r²SCAN+rVV10", "program": "dft", "energy_above_hull_meV_per_atom": 28, "magnetic_order": "none"}, "notes_on_the_results": {"notes": ["The plasma frequency is 1.96 eV at 4° from a, 1.89 at 4° from the normal to the ab plane and 1.83 along b, with a root mean square of 1.89. On their own k-mesh, these sums have 1.10 states per eV and atom at the Fermi level.", "The resistivity times λ is 27.4 × 10⁻¹⁶ Ω m² along a, 27.8 normal to the ab plane and 30.7 along b, with a harmonic mean of 28.6."]}, "run_times": {"this_property": ["r²SCAN+rVV10 single point with band energies, 5 runs (14 atoms, 105 k-points): from 31 s (bands at 57 k-points) to 1.8 min (bands at 320 k-points) on 16 vCPUs (AMD EPYC), summing to 5.9 min.", "BoltzTraP2, band interpolation and Boltzmann transport, 3 runs (14 atoms, 6 bands): from 2 s (143 irreducible k-points) to 3 s (57 irreducible k-points) on 4 vCPUs (AMD EPYC), summing to 7 s.", "Together these used 95 vCPU-minutes."]}}